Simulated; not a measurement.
{"material": "rock-salt MgO with 4 Zn for Mg in 16 formula units, with its cations in a quasi-random order, stress-free", "wanted": "its permittivity, soft modes and gap, as a capacitor's dielectric", "series": ["rock-salt MgO with 4 M for Mg in 16 formula units, with its cations in a quasi-random order, stress-free: M changes", "rock-salt MgO with n times 1 Zn for Mg, with its cations in a quasi-random order, stress-free: the share changes", "rock-salt MO with 4 Zn for M in 16 formula units, with its cations in a quasi-random order, stress-free: M changes"], "method": "Plane-wave PAW DFT in VASP 6.6.1 (a patched build, r10), at 0 K and without spin, in a neutral periodic cell, Mg₁₂Zn₄O₁₆. It has a cutoff of 600 eV, mostly the GW potentials, a correction for Pulay stress, and 16 k-points, moved a quarter of a step off Γ. Its cations' order is the one in that cell whose pair correlations are nearest to a random alloy's. The learned potential PET-MAD searched for distortions from 34 shaken starts, and PBEsol relaxed its lowest minimum. Each functional relaxed the atoms and the lattice itself, and went on downhill wherever a vibration at Γ was unstable, alone or with a strain, whose stiffness was taken from the learned potential. So only distortions with this cell's period were tried. Force constants are by central differences: along all 93 directions in PBEsol, and along the soft and polar ones (7 in r²SCAN+rVV10 and 7 in the LDA) in the others, with PBEsol's between the rest. Optical permittivities and Born charges are by perturbation theory, which VASP doesn't have for meta-GGAs. So each permittivity that is labelled r²SCAN+rVV10 has that functional's structure and forces, but PBEsol's optical part and Born charges on that structure. For fields of 1 MV/cm, the atoms are relaxed at fixed strain under the field's forces on their zero-field Born charges, with the symmetry that the field leaves. Gaps are on a finer mesh through Γ. A hybrid's is for the r²SCAN+rVV10 structure, as PBEsol's gap there plus the hybrid's change from it on a coarse mesh. The dielectric-dependent hybrid is PBE0 with its share of exact exchange set to 1 over PBEsol's mean optical permittivity there. In r²SCAN+rVV10 the force on an atom of Zn has a numerical ripple as it crosses the real-space grid. That was measured by sliding the whole crystal rigidly, at one k-point, and taken off the force constants, though some of it remains in the structure and in the values in a field. ", "definitions": "Permittivities are relative and at fixed strain, for one domain with classical ions at 0 K, and have no part from moving walls, hopping defects or carriers. a, b and c are the conventional axes of the ideal rock-salt structure, as this cell deforms them. Where it shears them, values along a, b and c are along the three perpendicular directions that lie nearest to them. A mean is a third of the trace. A numerical range is for every force constant being 0.1 eV/Å² stiffer or softer, and a permittivity is given as over a value where a direction that carries a dipole is too flat to resolve. The permittivity between two fields is the change in electric displacement over the change in field, each applied to the relaxed cell. An axis's soft mode is the lowest transverse vibration that gives at least a tenth of the ions' permittivity along it, or else the one that gives most. Where several give about a tenth, a slight change in the forces can change which that is. A negative frequency is an imaginary one. A polar distortion is one that allows a polarisation which the ions on their ideal sites wouldn't, and may be only a dopant's off-centring. Shifts are from the nearest ideal sites, less the anions' mean shift. Their polarisation has no part from the electrons, and includes that of the atoms that move around a dopant or vacancy, which isn't ferroelectricity. Space groups hold within 0.012 Å, and coordinations are Hoppe's effective ones. A cell's framework is the bonds of the cations on Mg's sites, up to 1.3 times each one's mean length. The cell counts as its phase while it keeps most of the ideal framework's bonds, gains few others, and keeps roughly its shape, so it may be tilted, distorted, or rebuilt around a dopant.", "known_errors": ["Against measurements, where the first method is judged by marks that were set beforehand. In these checks alone, a cell with any polar distortion counts as having a 1/ε of 0, since none of the measured crystals is ferroelectric.", "1/ε of rock-salt oxides at room temperature, in r²SCAN+rVV10, PBEsol and the LDA: 4 values are off by a mean 20%, 32% and 29%, or with signs −18%, −32% and −27% (mark 20%). That passes.", "1/ε between undoped oxides or their axes, in r²SCAN+rVV10, PBEsol and the LDA: 20 changes are off by 23%, 24% and 26% of their mean size (mark 50%); the sign is right in 20, 20 and 20 of 20 (mark 80%). That passes. Scored again afterwards, with each polar cell's own permittivity: 20 changes are off by 24%, 26% and 26% of their mean size; the sign is right in 20, 19 and 20 of 20.", "1/ε with doping or alloying, in rutile, perovskites and MgO, where Al in rutile has only a sign, in r²SCAN+rVV10, PBEsol and the LDA: 7 changes are off by 132%, 122% and 136% of their mean size (mark 50%); the sign is right in 8, 5 and 7 of 10 (mark 80%). That misses. Scored again afterwards, with each polar cell's own permittivity: 7 changes are off by 62%, 72% and 63% of their mean size; the sign is right in 8, 6 and 7 of 10.", "The permittivity in a field has no check against measurements for such oxides.", "Undoped oxides' soft modes at room temperature, in r²SCAN+rVV10, PBEsol and the LDA: 11 values are off by a mean 17%, 27% and 15%, or with signs −14%, −27% and −9% (mark 15%). That misses.", "Undoped oxides' lattice constants at room temperature, in r²SCAN+rVV10, PBEsol and the LDA: 12 values are off by a mean 0.2%, 0.3% and 1.2%, or with signs −0.2%, −0.3% and −1.2% (mark 0.5%). That passes.", "Undoped oxides' optical permittivity, which for the first method is PBEsol's on its structure, in r²SCAN+rVV10, PBEsol and the LDA: 7 values are off by a mean 15%, 16% and 15%, or with signs 15%, 16% and 15% (mark 10%). That misses.", "Undoped oxides' gaps, mostly optical ones, in HSE06, the dielectric-dependent hybrid, r²SCAN+rVV10, PBEsol and the LDA: 18 values are off by a mean 8%, 6%, 29%, 42% and 40%, or with signs −2.6%, 3.0%, −29%, −42% and −40% (mark 10%); 11 changes are off by 38%, 20%, 38%, 48% and 43% of their mean size (mark 50%); the sign is right in 10, 11, 10, 9 and 10 of 11 (mark 80%). That passes.", "Measured films of about Mg₁₃Be₃O₁₆ have a permittivity of 18 (Lee and others), nearly twice MgO's, which this method misses: r²SCAN+rVV10 gives about 9.6, against MgO's 9.5.", "A finer k-mesh moved a soft mode's force constant by up to 0.1 eV/Å² in rutile, anatase and SrTiO₃, which is about 3% of a permittivity of 100, and 30% of one of 1,000. Equivalent axes can differ by as much. Four cases were repeated whole on finer meshes, which moved their gaps by under 1%.", "In the first 63 repeats in Quantum ESPRESSO, with other potentials, PBEsol's 1/ε differed by a median 3%. Soft crystals differed more: KTaO₃'s permittivity was about 330 here and 2,500 there, and BaO's 109 and 75.", "A doped cell is one arrangement, and not an average over them. So the arrangement, and the cell's shape, can decide the sign of a change, and of a trend with the share.", "The learned potential slightly favours polar forms. Of the first 135 cells that were searched again from another seed, two ended lower, by 1 and 4 meV per formula unit. "], "static_permittivity_along_a_b_c": {"r²SCAN+rVV10": [11.7, 11.7, 11.7], "PBEsol": [12.8, 12.8, 12.8], "LDA": [11.8, 11.8, 11.9]}, "mean_static_permittivity": {"r²SCAN+rVV10": 11.7, "PBEsol": 12.8, "LDA": 11.9}, "optical_permittivity_along_a_b_c": {"PBEsol on the r²SCAN+rVV10 structure": [3.57, 3.57, 3.62], "PBEsol": [3.6, 3.6, 3.64], "LDA": [3.51, 3.51, 3.55]}, "along c (the most polarisable axis in PBEsol)": {"static_permittivity's_numerical_range": {"r²SCAN+rVV10": [11.7, 11.8], "PBEsol": [12.7, 12.9], "LDA": [11.8, 12.0]}, "permittivity_between_fields_of_±1_MV_per_cm": {"r²SCAN+rVV10": 11.6, "PBEsol": 12.8, "LDA": 11.9}, "polarisation_gained_in_each_field_uC_per_cm2": {"r²SCAN+rVV10": [0.94, 0.94], "PBEsol": [1.05, 1.05], "LDA": [0.96, 0.96]}, "energy_stored_in_each_field_J_per_cm3": {"r²SCAN+rVV10": [0.47, 0.47], "PBEsol": [0.52, 0.52], "LDA": [0.48, 0.48]}}, "soft_mode_along_a_b_c_per_cm": {"r²SCAN+rVV10": [395, 395, 375], "PBEsol": [375, 375, 357], "LDA": [395, 395, 372]}, "its_share_of_the_ions'_permittivity": {"r²SCAN+rVV10": [0.27, 0.27, 0.13], "PBEsol": [0.25, 0.25, 0.34], "LDA": [0.28, 0.28, 0.13]}, "the_cell's_lowest_and_highest_optical_vibration_per_cm": {"PBEsol": [146, 563]}, "gap_eV": {"r²SCAN+rVV10": 3.88, "PBEsol": 3.02, "LDA": 3.31, "HSE06": 5.05, "dielectric-dependent hybrid": 6.1}, "dielectric-dependent_hybrid's_share_of_exact_exchange": 0.279, "space_group": {"r²SCAN+rVV10": "Fmm2, barely polar", "PBEsol": "Fmm2, barely polar", "LDA": "Fmm2, barely polar"}, "a_b_c_A": {"r²SCAN+rVV10": [4.206, 4.206, 4.205], "PBEsol": [4.225, 4.225, 4.225], "LDA": [4.176, 4.176, 4.176]}, "angles_deg": {"r²SCAN+rVV10": [90.0, 90.0, 90.0], "PBEsol": [90.0, 90.0, 90.0], "LDA": [90.0, 90.0, 90.0]}, "volume_per_formula_unit_A3": {"r²SCAN+rVV10": 18.6, "PBEsol": 18.85, "LDA": 18.2}, "mean_polar_shift_of_Mg_along_a_b_c_A": {"r²SCAN+rVV10": [0.0, 0.0, 0.0], "PBEsol": [0.0, 0.0, 0.0], "LDA": [0.0, 0.0, 0.0]}, "polarisation_of_the_ions'_shifts_by_formal_charges_uC_per_cm2": {"r²SCAN+rVV10": 0.0, "PBEsol": 0.1, "LDA": 0.1}, "what_explains_them_in_r²SCAN+rVV10": {"by_element": {"Mg": {"mean_bond_A": 2.096, "shortest_bond_A": 2.076, "coordination": 6.0, "largest_shift_A": 0.0, "mean_PBEsol_born_charge_along_a_b_c_e": [2.02, 2.02, 2.0]}, "Zn": {"mean_bond_A": 2.124, "shortest_bond_A": 2.099, "coordination": 6.0, "largest_shift_A": 0.01, "mean_PBEsol_born_charge_along_a_b_c_e": [2.17, 2.17, 2.27]}, "O": {"largest_shift_A": 0.04, "mean_PBEsol_born_charge_along_a_b_c_e": [-2.06, -2.06, -2.06]}}, "framework's_bonds": {"ideal": 96, "lost": 0, "new": 0}, "valence_edge": {"over_the_mean_potential_at_the_oxygen_cores_eV": 122.17, "elements'_shares": {"O": 0.69, "Zn": 0.3}}, "conduction_edge": {"over_the_mean_potential_at_the_oxygen_cores_eV": 126.05, "elements'_shares": {"O": 0.45, "Zn": 0.34, "Mg": 0.2}}}, "changes": {"from": "rock-salt MgO, stress-free", "1000 over the mean static permittivity": {"r²SCAN+rVV10": -20.5, "PBEsol": -20.8, "LDA": -22.0, "methods_agree_on_the_sign": "yes"}, "the permittivity between fields of ±1 MV/cm along the most polarisable axis": {"r²SCAN+rVV10": 2.13, "PBEsol": 2.7, "LDA": 2.5, "methods_agree_on_the_sign": "yes"}, "the gap, in eV": {"r²SCAN+rVV10": -1.87, "PBEsol": -1.63, "LDA": -1.73, "HSE06": -1.61, "dielectric-dependent hybrid": -2.01, "methods_agree_on_the_sign": "yes"}}, "r²SCAN+rVV10_structure": {"cell_A": [[4.207, 4.207, 4.205], [4.207, 4.207, -4.205], [-4.205, 4.205, -4.205]], "fractional_positions": {"Mg": "0.2500 0.0000 0.7501; 0.0000 0.2500 0.2499; 0.0000 0.0001 0.9999; 0.2502 0.2499 0.0003; 0.9996 0.7504 0.7495; 0.0001 0.5000 0.5001; 0.4999 0.2501 0.7495; 0.2500 0.7499 0.5001; 0.7500 0.5000 0.7501; 0.5000 0.7500 0.2499; 0.5001 0.4998 0.0003; 0.7499 0.7500 0.9999", "Zn": "0.2492 0.5008 0.2493; 0.4998 0.9990 0.5008; 0.7501 0.9999 0.2493; 0.7510 0.2502 0.5008", "O": "0.0059 0.9972 0.5029; 0.0031 0.2500 0.7531; 0.9968 0.5001 0.9968; 0.4969 0.0001 0.9968; 0.2469 0.9999 0.2469; 0.5000 0.5031 0.5029; 0.0000 0.7500 0.2500; 0.2500 0.5000 0.7500; 0.2469 0.2500 0.5029; 0.4976 0.2524 0.2452; 0.7530 0.9970 0.7561; 0.5000 0.7469 0.7531; 0.2499 0.7532 0.9968; 0.7501 0.5031 0.2469; 0.7499 0.2531 0.9968; 0.7528 0.7441 0.5029"}}, "run_times": ["a search with the learned potential PET-MAD, 4 runs (8 to 32 atoms): 26 to 82 s each on 16 vCPUs (AMD EPYC, Intel Xeon).", "PBEsol relaxation in VASP, 4 runs (32 atoms): 45 to 119 s each on 32 vCPUs (AMD EPYC).", "PBEsol forces on displaced atoms in VASP, 5 runs (32 atoms): 540 to 580 s each on 32 vCPUs (AMD EPYC).", "r²SCAN+rVV10 relaxation in VASP, 2 runs (32 atoms): 407 to 1,132 s each on 32 vCPUs (AMD EPYC).", "PBEsol permittivity and Born charges by perturbation theory in VASP, 2 runs (32 atoms): 418 to 550 s each on 32 vCPUs (AMD EPYC, Intel Xeon).", "r²SCAN+rVV10 forces on displaced atoms in VASP, 4 runs (32 atoms): 337 to 613 s each on 32 vCPUs (AMD EPYC, Intel Xeon).", "r²SCAN+rVV10 forces on a crystal that slides across the grid in VASP, 2 runs (32 atoms): 336 to 793 s each on 16 vCPUs (AMD EPYC).", "r²SCAN+rVV10 relaxation under constant forces in VASP (32 atoms): 712 s on 32 vCPUs (AMD EPYC).", "r²SCAN+rVV10 levels on a fine mesh in VASP (32 atoms): 299 s on 32 vCPUs (AMD EPYC).", "PBEsol relaxation under constant forces in VASP (32 atoms): 135 s on 32 vCPUs (AMD EPYC).", "PBEsol levels on a fine mesh in VASP, 3 runs (32 atoms): 158 to 201 s each on 32 vCPUs (AMD EPYC).", "LDA relaxation in VASP, 2 runs (32 atoms): 50 to 223 s each on 32 vCPUs (AMD EPYC).", "LDA forces on displaced atoms in VASP, 2 runs (32 atoms): 102 to 360 s each on 32 vCPUs (AMD EPYC, Intel Xeon).", "LDA permittivity and Born charges by perturbation theory in VASP (32 atoms): 389 s on 32 vCPUs (Intel Xeon).", "LDA relaxation under constant forces in VASP (32 atoms): 88 s on 32 vCPUs (AMD EPYC).", "LDA levels on a fine mesh in VASP (32 atoms): 127 s on 32 vCPUs (AMD EPYC).", "HSE06 single point in VASP, 4 runs (8 to 32 atoms): 93 to 1,020 s each on 32 vCPUs (AMD EPYC, Intel Xeon).", "dielectric-dependent hybrid single point in VASP (32 atoms): 996 s on 32 vCPUs (AMD EPYC).", "PBEsol relaxation in VASP, 4 runs (8 to 16 atoms): 9 to 29 s each on 16 vCPUs (AMD EPYC, Intel Xeon).", "PBEsol forces on displaced atoms in VASP (16 atoms): 86 s on 16 vCPUs (AMD EPYC).", "r²SCAN+rVV10 relaxation in VASP, 2 runs (8 to 16 atoms): 81 to 439 s each on 16 vCPUs (AMD EPYC, Intel Xeon).", "PBEsol permittivity and Born charges by perturbation theory in VASP (16 atoms): 111 s on 16 vCPUs (Intel Xeon).", "r²SCAN+rVV10 forces on displaced atoms in VASP (16 atoms): 383 s on 16 vCPUs (AMD EPYC).", "LDA relaxation in VASP, 2 runs (8 to 16 atoms): 22 to 36 s each on 16 vCPUs (AMD EPYC, Intel Xeon).", "LDA forces on displaced atoms in VASP (16 atoms): 42 s on 16 vCPUs (AMD EPYC).", "PBEsol levels on a fine mesh in VASP, 2 runs (8 to 16 atoms): 38 to 85 s each on 16 vCPUs (AMD EPYC, Intel Xeon)."]}